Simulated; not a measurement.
{"formula": "Rb3ZnF7", "space_group": "P4/mbm", "property": "magnetic ground state among collinear orders", "method": {"name": "r²SCAN", "program": "dft", "known_error": "On oxides and halides that come out as metals without a U in our tests, it told rightly whether a magnet has a net moment or is an antiferromagnet in 25 of 44, and gave moments to 32 of 38 that have no magnetic order. Its competing phases and elements may have used any of our builds. Put on one zero, their energies agreed within 0.13 meV per atom in nine of ten, but about one magnetic run in fifty ended in another state."}, "notes": ["The moments are spins alone, and a site's is that within a sphere whose radius is about 0.4 of its atom's shortest bond.", "A label such as F1 counts that element's sites, in the structure's order.", "Without a U, r²SCAN can turn an insulating oxide or halide with moments into a metal.", "r²SCAN can give a metal moments that are too large, or that the real one lacks, and can choose the wrong order."], "caution": "Some of these results are doubtful; see the notes after them.", "structure": {"cell": {"a": 7.974, "c": 5.938}, "sites": [["Rb", "2a", 0, 0, 0], ["Rb", "4h", 0.1837, 0.6837, 0.5], ["Zn", "2d", 0, 0.5, 0], ["F", "2b", 0, 0, 0.5], ["F", "4g", 0.1657, 0.6657, 0], ["F", "8k", 0.384, 0.884, 0.2292]], "relaxed_in": "r²SCAN", "starting_structure": "a calculated one from the Alexandria database"}, "values": {"magnetic_order": "ferromagnetic", "kind_of_order_is_decided_in_this_method": true, "net_moment_μB_per_formula_unit": 2.0, "magnetisation_T": 0.12, "site_moments_μB": {"Zn": 0.42, "F1": 0.17, "F2": 0.24, "F3": 0.23}, "spin_polarisation_at_fermi_level_percent": -100, "whole_band_gap_of_the_insulating_spin_eV": 7.43, "list_of_orders": [{"order": "parallel spins", "energy_meV_per_magnetic_atom": 0}, {"order": "spins opposed in none of the Zn–Zn pairs at 5.64 Å and half at 5.94 Å", "energy_meV_per_magnetic_atom": 8.2}, {"order": "spins opposed in all of the Zn–Zn pairs at 5.64 Å and none at 5.94 Å", "energy_meV_per_magnetic_atom": 10.8}, {"order": "spins opposed in none of the Zn–Zn pairs at 5.64 Å and all at 5.94 Å", "energy_meV_per_magnetic_atom": 16.2}]}, "ground_state": {"method": "r²SCAN", "program": "dft", "energy_above_hull_meV_per_atom": 34}, "notes_on_the_results": {"notes": ["By their coarse meshes of k-points, the list's energies can be several meV off.", "The polarisation is averaged over about 0.1 eV, and is negative since it favours the minority spin.", "This is the lowest state found from eight collinear starts. The list's distances and energies, per Zn, are from rougher runs with fewer k-points, on the structure relaxed from parallel spins. With the full k-points, and relaxed only where that promised a gain, the best other state of short period (spins opposed in all of the pairs at 5.64 Å and none at 5.94 Å) lies 10.6 meV per Zn higher. An order that turns over less often, as with two layers up and two down, or unevenly, as with one spin in four, lies closer to parallel spins, at +8.2 meV per Zn with the full k-points, but isn't counted as the best other state. The list leaves out further states, from +18.6 up.", "It is a half-metal, with its gap in the majority spin."]}}